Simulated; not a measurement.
{"material": "MgBr₂ on SnSe₂, parallel", "series": ["One layer on SnSe₂, parallel, on a common lattice: the upper layer changes", "MgBr₂ on one layer, parallel, on a common lattice: the lower layer changes"], "method": "Plane-wave PAW DFT in VASP, with static nuclei and a dipole correction, for a free-standing stack. It's relaxed in r²SCAN+rVV10 at 380 eV and 12×12 k-points, and again in each of rev-vdW-DF2, optB86b-vdW and LDA, on that method's own lattice. The layers are strained to one lattice, at which their tensions cancel, so there is no moiré. HSE06-D3(BJ) gives single points on the r²SCAN+rVV10 structures, at 350 eV and 9×9 k-points. Levels are generalised Kohn–Sham ones, on the mesh and the lines of symmetry, or for HSE06 on its mesh and at the main method's edges and valleys. Spin–orbit coupling is left out unless it's named, and starts with spin were tried in r²SCAN+rVV10. Each layer's type of structure is assumed, and it may never have been made in that form. The whole upper layer is shifted along the cell's long diagonal, and at each shift only its mean place in the plane is held. Each stacking keeps its symmetry, which in the hollows is threefold. Barriers and stresses are read from a Fourier series through those energies and slopes. Real bilayers switch by moving their walls, so the barrier gives no coercive field. The FFT grids are set by hand, so that compared runs share them, and VASP warns wherever one is under its accurate size.", "definitions": "In the eclipsed stacking the facing anions lie over each other, and the hollow ones are a third and two thirds of the cell's long diagonal from it. A stacking's letters are its planes' sites from the bottom, with capitals for the anions and a space between layers. Two layers are parallel if the sites run the same way from the first plane of each to its second. The binding energy is against the layers alone on the same lattice, per area of one interface, and a spacing is between the facing planes of atoms. The potential's step is the electrostatic potential in the vacuum above less that below, and so is positive where the dipole points up. An electron's vacuum level is that much higher below than above. The polarisation is the dipole per area, which is ε₀ times the step. The moved electrons are those that cross the middle of a gap as the layers are put together.", "known_errors": ["Against measurements, r²SCAN+rVV10's mean absolute error, as a share of their mean, is 16% for the steps of BN's and four dichalcogenides' parallel stacks of 2 to 6 layers (chiefly Wang et al., arXiv:2108.07659, and Cao et al., arXiv:2407.20303; 14 values, mostly too low; 18% in changes between like cases, with 13 of 16 the right way; mark met); 2.8% for a BN bilayer's steps up to 1.7 GPa (arXiv:2609.30491; 5 values, mostly too high; 13% in changes between like cases, with 10 of 10 the right way; mark met); 6% for the splittings at K between the layers of WSe₂ (2 values; 36% in changes between like cases, with 1 of 1 the right way; mark met); 7% for bilayers' shear modes (10 values, mostly too low; 29% in changes between like cases, with 4 of 4 the right way; mark met); 6% for their breathing modes (7 values, mostly too low; 48% in changes between like cases, with 5 of 5 the right way; mark met); 51% for a shear wall's width in WS₂ (Weston et al., arXiv:1911.12664, who don't define it; 1 value, too high; mark missed); 0.3% for hexagonal layers' lattice constants, against their bulk crystals' (11 values, mostly too high; 2.2% in changes between like cases, with 53 of 53 the right way; mark met); 1.6% for the distances between layers' middles, against their bulk crystals' (13 values, mostly too high; 3.4% in changes between like cases, with 67 of 67 the right way; mark met). The marks are our own, and were set beforehand.", "Barriers and binding energies weren't checked against measurements. In an early sample of these bilayers, the bridge's energy differs from the RPA's by 6% (40 cases, and 30% at worst) in r²SCAN+rVV10, and by 77% (40 cases, mostly above, and 124% at worst) in HSE06-D3(BJ). Neither the RPA nor HSE06-D3(BJ) has its own spacings, on which that energy depends steeply.", "The LDA has no long-range dispersion. Its binding energies in an early sample of bilayers differ from r²SCAN+rVV10's by 34% (144 cases, mostly below, and 50% at worst).", "In an early sample, Quantum ESPRESSO differs from VASP by 7% (47 cases, mostly below, and at worst −9.9 against +1.9 mV) in the step, and 11% (56 cases, mostly below, and 18% at worst) in the bridge's energy. Each such percentage is the sum of the differences' sizes over the sum of the values'. A later case can differ by more than the sample's worst.", "A Janus layer's own step differs between the codes through Quantum ESPRESSO's potentials, which were made for PBE. In one MoSSe layer its step is 11% under VASP's with PseudoDojo's and 5% over with SG15's, while harder potentials move VASP's by under 2%.", "Band edges and gaps weren't checked against measurements. These methods' gaps, HSE06's included, are usually under a free layer's quasiparticle gap."], "layers_from_the_bottom": [{"layer": "SnSe₂", "structure": "octahedral (T)", "r²SCAN+rVV10": {"own_lattice_constant_A": 3.816, "strain_percent": 0.05, "size_of_its_own_step_V": 0.0}}, {"layer": "MgBr₂", "structure": "octahedral (T)", "r²SCAN+rVV10": {"own_lattice_constant_A": 3.821, "strain_percent": -0.08, "size_of_its_own_step_V": 0.0}}], "symmetry": "The two hollow stackings aren't related by symmetry, so they can differ in energy, and their dipoles needn't be opposite.", "lattice_constant_A": {"r²SCAN+rVV10": 3.817, "rev-vdW-DF2": 3.836, "optB86b-vdW": 3.829, "LDA": 3.765}, "binding_energy_in_the_lower_hollow_meV_per_A2": {"r²SCAN+rVV10": 12.7, "LDA": 8.23}, "stackings": {"first hollow": {"sites": "AbC AbC", "spacing_A": {"r²SCAN+rVV10": 3.277, "rev-vdW-DF2": 3.208, "optB86b-vdW": 3.21, "LDA": 3.083}, "potential's_step_mV": {"r²SCAN+rVV10": 123.9, "rev-vdW-DF2": 155.0, "optB86b-vdW": 151.6, "LDA": 176.8, "HSE06-D3(BJ)": 103.3}, "upward_force_left_on_the_upper_layer_eV_per_A_per_cell": {"HSE06-D3(BJ)": -0.068}, "electrons_moved_up_1e12_per_cm2": {"r²SCAN+rVV10": [-3.21]}, "shear_mode_of_rigid_layers_per_cm": {"r²SCAN+rVV10": 14.3, "optB86b-vdW": 14.7, "LDA": 15.2}, "breathing_mode_of_rigid_layers_per_cm": {"r²SCAN+rVV10": 28.3, "rev-vdW-DF2": 28.6, "optB86b-vdW": 28.9, "LDA": 29.3}, "gap_eV": {"r²SCAN+rVV10": 1.116, "rev-vdW-DF2": 0.713, "rev-vdW-DF2 with spin–orbit coupling": 0.664, "optB86b-vdW": 0.729, "LDA": 0.706, "HSE06": 1.488}, "valence_and_conduction_edges_against_the_vacuum_above_eV": {"r²SCAN+rVV10": [-6.224, -5.108], "rev-vdW-DF2": [-6.004, -5.291], "rev-vdW-DF2 with spin–orbit coupling": [-5.938, -5.274], "optB86b-vdW": [-5.96, -5.231], "LDA": [-5.931, -5.225], "HSE06": [-6.446, -4.959]}, "their_places": {"r²SCAN+rVV10": ["0.25 of the way from Γ to M, with 100% and 0% on the layers from the bottom", "M, with 99% and 1% on the layers from the bottom"], "rev-vdW-DF2 with spin–orbit coupling": ["Γ, with 100% and 0% on the layers from the bottom", "M, with 98% and 2% on the layers from the bottom"], "HSE06": ["0.25 of the way from Γ to M, with 100% and 0% on the layers from the bottom", "M, with 99% and 1% on the layers from the bottom"]}}, "second hollow": {"sites": "AbC BcA", "energy_over_the_first_hollow_meV_per_cell": {"r²SCAN+rVV10": 2.63, "LDA": 6.3, "HSE06-D3(BJ)": 5.89}, "spacing_A": {"r²SCAN+rVV10": 3.306, "rev-vdW-DF2": 3.246, "optB86b-vdW": 3.246, "LDA": 3.12}, "potential's_step_mV": {"r²SCAN+rVV10": 103.3, "rev-vdW-DF2": 124.9, "optB86b-vdW": 122.0, "LDA": 141.9, "HSE06-D3(BJ)": 85.8}, "upward_force_left_on_the_upper_layer_eV_per_A_per_cell": {"HSE06-D3(BJ)": -0.065}, "electrons_moved_up_1e12_per_cm2": {"r²SCAN+rVV10": [-2.75]}, "shear_mode_of_rigid_layers_per_cm": {"r²SCAN+rVV10": 13.4, "optB86b-vdW": 13.4, "LDA": 13.7}, "breathing_mode_of_rigid_layers_per_cm": {"r²SCAN+rVV10": 27.9, "rev-vdW-DF2": 28.3, "optB86b-vdW": 28.5, "LDA": 28.8}, "gap_eV": {"r²SCAN+rVV10": 1.088, "rev-vdW-DF2": 0.677, "rev-vdW-DF2 with spin–orbit coupling": 0.628, "optB86b-vdW": 0.694, "LDA": 0.659, "HSE06": 1.463}, "valence_and_conduction_edges_against_the_vacuum_above_eV": {"r²SCAN+rVV10": [-6.245, -5.157], "rev-vdW-DF2": [-6.033, -5.356], "rev-vdW-DF2 with spin–orbit coupling": [-5.967, -5.339], "optB86b-vdW": [-5.989, -5.294], "LDA": [-5.966, -5.307], "HSE06": [-6.463, -5.0]}, "their_places": {"r²SCAN+rVV10": ["0.25 of the way from Γ to M, with 100% and 0% on the layers from the bottom", "M, with 99% and 1% on the layers from the bottom"], "rev-vdW-DF2 with spin–orbit coupling": ["Γ, with 100% and 0% on the layers from the bottom", "M, with 99% and 1% on the layers from the bottom"], "HSE06": ["0.25 of the way from Γ to M, with 100% and 0% on the layers from the bottom", "M, with 100% and 0% on the layers from the bottom"]}}, "bridge": {"sites": "midway between the hollows", "energy_over_the_first_hollow_meV_per_cell": {"r²SCAN+rVV10": 13.19, "LDA": 14.9, "HSE06-D3(BJ)": 20.12}, "spacing_A": {"r²SCAN+rVV10": 3.398, "LDA": 3.221}, "potential's_step_mV": {"r²SCAN+rVV10": 99.2, "LDA": 142.2, "HSE06-D3(BJ)": 82.8}, "upward_force_left_on_the_upper_layer_eV_per_A_per_cell": {"HSE06-D3(BJ)": -0.064}}, "eclipsed": {"sites": "AbC CaB", "energy_over_the_first_hollow_meV_per_cell": {"r²SCAN+rVV10": 58.87, "LDA": 51.79, "HSE06-D3(BJ)": 88.11}, "spacing_A": {"r²SCAN+rVV10": 3.902, "rev-vdW-DF2": 3.822, "optB86b-vdW": 3.813, "LDA": 3.756}, "potential's_step_mV": {"r²SCAN+rVV10": 46.8, "rev-vdW-DF2": 70.6, "optB86b-vdW": 71.5, "LDA": 67.8, "HSE06-D3(BJ)": 42.4}, "upward_force_left_on_the_upper_layer_eV_per_A_per_cell": {"HSE06-D3(BJ)": -0.057}}}, "sliding_between_the_hollows": {"change_in_the_step_from_the_first_to_the_second_mV": {"r²SCAN+rVV10": -20.7, "rev-vdW-DF2": -30.1, "optB86b-vdW": -29.6, "LDA": -34.9, "HSE06-D3(BJ)": -17.5}, "half_the_change_in_polarisation_pC_per_m": {"r²SCAN+rVV10": 0.092, "rev-vdW-DF2": 0.133, "optB86b-vdW": 0.131, "LDA": 0.155, "HSE06-D3(BJ)": 0.077}, "methods_agree_on_that_change's_sign": "yes", "methods_agree_on_the_lower_hollow": "yes", "barrier_from_the_lower_hollow_meV_per_cell": {"r²SCAN+rVV10": 13.23, "LDA": 15.15}, "barrier_from_the_lower_hollow_meV_per_A2": {"r²SCAN+rVV10": 1.048, "LDA": 1.234}, "barrier_from_the_higher_hollow_meV_per_cell": {"r²SCAN+rVV10": 10.6, "LDA": 8.85}, "largest_shear_stress_out_of_the_lower_hollow_MPa": {"r²SCAN+rVV10": 230.0, "LDA": 263.0}}, "r²SCAN+rVV10_along_the_long_diagonal": {"shift_from_the_eclipsed_stacking_A": [0.0, 1.102, 2.204, 2.755, 3.306, 3.857, 4.408, 5.51], "energy_meV_per_cell": [58.87, 37.17, 0.0, 7.19, 13.19, 9.03, 2.63, 37.77], "spacing_A": [3.902, 3.643, 3.277, 3.343, 3.398, 3.359, 3.306, 3.652], "potential's_step_mV": [46.8, 70.4, 123.9, 111.6, 99.2, 98.4, 103.3, 66.5]}, "r²SCAN+rVV10_structure_in_the_first_hollow": {"cell_A": [[3.306, -1.9087, 0.0], [3.306, 1.9087, 0.0], [0.0, 0.0, 24.0]], "fractional_positions": {"Se": "0.0000 0.0000 0.3034; 0.6667 0.6667 0.4350", "Sn": "0.3333 0.3333 0.3692", "Br": "0.0000 0.0000 0.5715; 0.6667 0.6667 0.6966", "Mg": "0.3333 0.3333 0.6341"}}, "run_times": ["r²SCAN+rVV10 relaxation in VASP, 15 runs (3 to 6 atoms): 44 to 436 s each on 8 vCPUs (AMD EPYC, Intel Xeon).", "r²SCAN+rVV10 relaxation in VASP, 6 runs (6 atoms): 262 to 503 s each on 16 vCPUs (AMD EPYC, Intel Xeon).", "r²SCAN+rVV10 single point and bands in VASP, 2 runs (6 atoms): 107 to 174 s each on 16 vCPUs (AMD EPYC).", "r²SCAN+rVV10 single points in VASP, 2 runs (6 atoms): 407 to 595 s each on 8 vCPUs (AMD EPYC).", "rev-vdW-DF2 relaxation in VASP, 18 runs (3 to 6 atoms): 30 to 244 s each on 8 vCPUs (AMD EPYC).", "rev-vdW-DF2 single point and bands in VASP, 2 runs (6 atoms): 106 to 126 s each on 8 vCPUs (AMD EPYC, Intel Xeon).", "rev-vdW-DF2 single point and bands with spin–orbit coupling in VASP, 2 runs (6 atoms): 282 to 437 s each on 16 vCPUs (AMD EPYC).", "rev-vdW-DF2 single points in VASP, 2 runs (6 atoms): 199 to 282 s each on 8 vCPUs (AMD EPYC).", "optB86b-vdW relaxation in VASP, 18 runs (3 to 6 atoms): 21 to 261 s each on 8 vCPUs (AMD EPYC, Intel Xeon).", "optB86b-vdW single point and bands in VASP, 2 runs (6 atoms): 83 to 113 s each on 8 vCPUs (AMD EPYC).", "optB86b-vdW single points in VASP, 2 runs (6 atoms): 209 to 244 s each on 8 vCPUs (AMD EPYC, Intel Xeon).", "LDA relaxation in VASP, 18 runs (3 to 6 atoms): 14 to 267 s each on 8 vCPUs (AMD EPYC, Intel Xeon).", "LDA single point and bands in VASP, 2 runs (6 atoms): 69 to 120 s each on 8 vCPUs (AMD EPYC).", "LDA single points in VASP, 2 runs (6 atoms): 163 to 187 s each on 8 vCPUs (AMD EPYC).", "HSE06-D3(BJ) single point in VASP, 4 runs (6 atoms): 917 to 2,089 s each on 32 vCPUs (AMD EPYC, Intel Xeon).", "r²SCAN+rVV10 single points with spin in VASP, 2 runs (6 atoms): 260 to 335 s each on 8 vCPUs (AMD EPYC).", "r²SCAN+rVV10 single points of the layers, together and alone, in VASP, 2 runs (6 atoms): 210 to 262 s each on 8 vCPUs (AMD EPYC)."]}